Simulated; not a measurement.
{"formula": "Co2Ni", "space_group": "I4_1/amd", "property": "orbital make-up of the electronic states", "method": {"name": "r²SCAN, with Löwdin's projections of the states", "program": "our DFT code", "known_error": "In our tests on 61 crystals, our DFT code and VASP agreed within 0.05 eV on a centre and 1 point on a share nine times in ten, but another choice of orbitals often changes a share by 10 to 60% of itself, and typically moves a centre by 0.1 eV, or by 0.3 for an early metal's d and 0.7 for a metal's p."}, "notes": ["Our DFT code projects the states on free atoms' orbitals, made orthogonal by Löwdin's method, and our own script averages over energy, so counts and shares are approximate.", "A shell's centre is the mean energy of the middle 80% of its filled states, over all its element's atoms, and its marks are the means around their 10% and 90% points. Its count includes its share of the bonds, so a formally empty shell has one too.", "Energies are from the Fermi level, and states are counted down to −12 eV. A shell may have gaps between its marks, so its centre is a mean and needn't be a level. Weight in a distant band can pull a mark far out, and the centre too.", "Densities of states are of both spins, and are converged to about 5%, except beside narrow peaks and in dips. Those at the Fermi level are averaged over about 0.1 eV, so beside a steep edge they take in its tail.", "The rest of the states lies in shells that aren't named, such as most elements' outer s, or in no orbital, as between the atoms. Most metals' empty p shells aren't projected on, so their neighbours' counts and shares take in part of that weight.", "The remaining notes are on the crystal's structure and ground state.", "r²SCAN puts the magnetic metals Cr, Fe and Co too low in energy beside many of their compounds, so one that has been made can seem unstable, most of all where that element is among its competing phases.", "r²SCAN can give a metal moments that are too large, or that the real one lacks, and can choose the wrong order."], "structure": {"origin_choice": 2, "cell": {"a": 3.526, "c": 20.575}, "sites": [["Co", "8e", 0, 0.25, 0.1245], ["Co", "8e", 0, 0.25, 0.2922], ["Ni", "8e", 0, 0.25, 0.791]], "relaxed_in": "r²SCAN", "starting_structure": "a calculated one from the Alexandria database"}, "values": {"filled_shells": {"Co 3d": {"electrons_per_atom": 7.7, "centre_eV": -2.99, "lower_mark_eV": -5.1, "upper_mark_eV": -1.0}, "Ni 3d": {"electrons_per_atom": 8.8, "centre_eV": -2.32, "lower_mark_eV": -4.4, "upper_mark_eV": -0.9}}, "states_at_the_fermi_level_per_eV_per_atom": 0.74, "mean_states_per_eV_per_atom_in_ranges_from_the_fermi_level": {"−1.5 to 0 eV": 1.28, "−0.3 to 0 eV": 0.83, "0 to 0.3 eV": 0.84, "0 to 1.5 eV": 1.06}, "shares_at_the_fermi_level_percent": {"Co 3d": 64, "Ni 3d": 24, "the rest": 12}, "states_at_the_fermi_level_per_eV_per_atom_of_its_element": {"Co 3d": 0.71, "Ni 3d": 0.54}}, "ground_state": {"method": "r²SCAN", "program": "our DFT code", "energy_above_hull_meV_per_atom": 17, "magnetic_order": "ferromagnetic"}, "notes_on_the_results": {"notes": ["Within 1.5 eV of the Fermi level the density of states, per eV and atom and averaged over about 0.1 eV, is highest (2.82) at −1.45 eV. Within 1.5 eV of the Fermi level it is lowest (0.38) at the upper end of that range."]}, "run_times": {"this_property": ["Our DFT code, r²SCAN single point with density of states (12 atoms, 10×10×10 k-mesh, 19×19×19 k-mesh for the density of states, spin-polarised): 3.0 min on 16 vCPUs (Intel Xeon)."]}}